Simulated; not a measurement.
{"molecule": "ZrH2Cl", "what": "The cross section and rate for the ionisation of chlorodihydridozirconium by electrons, with its polarisability, in the gas", "formula": "H2ClZr", "about": "Each species is calculated as one molecule in vacuum, in its lowest form found. Molecules are chosen to fill series, and some have never been made.", "series": ["The ions of MH2Cl, in the gas", "The ions of ZrClX2, in the gas", "The ions of ZrH2X, in the gas", "The ions of ZrHₙCl, in the gas", "The ions of ZrH₃₋ₙClₙ, in the gas", "The ions of ZrH2Clₙ, in the gas"], "method": {"structure": "The lowest form found of the neutral, a doublet, from starts that the learned potential OrbMol-v2 proposed. It was relaxed in ωB97X-D3(BJ), in PySCF.", "cross_section": "The binary-encounter-Bethe (BEB) model of Kim and Rudd (Phys. Rev. A 50, 3954), a formula with no fitted constant, on the binding and kinetic energies of Hartree–Fock orbitals from PySCF 2.15.1. Those are in def2-TZVP. The level with the largest share (99%) of the orbital that ωB97X-D3(BJ)'s ion lacks is moved to ωB97M-V's vertical ionisation energy, as is any that lies above that, and the others keep Hartree–Fock's energies, which are often too deep. The rates depend strongly on those levels, so they're rougher than the peak. It's the total over all the ions that a collision gives, but leaves out excitation followed by autoionisation. Orbitals of like energies are listed together. Atoms beyond Ne have that basis uncontracted, and SBKJC core potentials, after Huo and Kim (Chem. Phys. Lett. 319, 576). Ionisation from those cores is left out.", "on_G₀W₀'s_levels": "The same sum, on ωB97X-D3(BJ)'s orbitals in that basis, with their binding energies from PySCF's G₀W₀ (density-fitted, by analytic continuation), and with no level moved. Each estimates a band of the photoelectron spectrum, without spin–orbit coupling, though beyond about 20 eV a real band often breaks up into satellites. Levels that DFT puts deeper than 40 eV only keep DFT's energies, and are marked so. A level's make-up is Löwdin's, in the free atoms' orbitals. Each spin has levels of its own, which only roughly stand for the ion's multiplets.", "dipole_and_polarisability": "ωB97M-V without its VV10 term, in PySCF, with all electrons in x2c-TZVPPall and diffuse functions. The polarisability is the electronic part alone, from the dipole in small static fields."}, "checks_against_measurements": ["On 1 measured peak cross section of a transition metal's compound, BEB on Hartree–Fock's levels is off by 0.30 Å² (2.0%), but that is too few to judge. BEB on G₀W₀'s levels is off by 9.7%.", "The rates, and the cross sections away from the peak, aren't checked.", "On 23 measured first photoelectron bands of transition metals' compounds (mostly closed shells), G₀W₀ is off by a mean of 0.25 eV (2.6%) and at most 0.7 eV, which passes the limit of 5% that was set beforehand. Their deeper levels aren't checked.", "On 16 measured polarisabilities (of hydrides, halides, three metallocenes and OsO4), ωB97M-V is off by a mean of 0.31 Å³ (3.6%), which passes the limit of 6% that was set beforehand, as do its trends. It had no case like this one, so this counts as unchecked."], "doubts": ["Some of these results are doubtful; see the notes after them."], "vertical_ionisation_energy_eV": {"ωB97M-V": 7.89, "PBE0-D3(BJ)": 7.9, "r²SCAN-D4": 7.89, "B2GP-PLYP-D3(BJ)": 7.92, "CCSD(T)": 7.91}, "Hartree–Fock_orbitals_[binding_eV,kinetic_eV,electrons]": [[9.0, 29.6, 1, "moved to the ionisation energy"], [11.2, 18.8, 2], [11.9, 16.4, 1], [12.0, 19.2, 1], [12.9, 22.0, 4], [13.9, 24.9, 2], [29.0, 16.1, 2], [41.3, 41.6, 2], [42.4, 40.6, 3], [43.1, 40.6, 1], [69.6, 27.7, 2]], "BEB_cross_section_Å²": {"8 eV": 0.0123, "10 eV": 0.262, "12 eV": 0.591, "15 eV": 2.02, "20 eV": 4.39, "30 eV": 7.0, "50 eV": 8.68, "70 eV": 8.85, "100 eV": 8.37, "200 eV": 6.4, "500 eV": 3.66, "1000 eV": 2.19}, "its_peak": {"eV": 64, "Å²": 8.87}, "BEB_rate_coefficient_for_Maxwellian_electrons_m³_per_s": {"kT = 2 eV": {"value": 4.1e-16, "with_the_methods'_highest_and_lowest_ionisation_energies": [4e-16, 4.1e-16]}, "kT = 3 eV": {"value": 2.8e-15, "with_the_methods'_highest_and_lowest_ionisation_energies": [2.8e-15, 2.8e-15]}, "kT = 5 eV": {"value": 1.6e-14, "with_the_methods'_highest_and_lowest_ionisation_energies": [1.6e-14, 1.6e-14]}, "kT = 10 eV": {"value": 7.3e-14, "with_the_methods'_highest_and_lowest_ionisation_energies": [7.3e-14, 7.3e-14]}}, "on_G₀W₀'s_levels": {"G₀W₀_levels_[binding_eV,kinetic_eV,electrons,make-up]": [[7.9, 30.4, 1, "70% Zr 4d, 25% Zr 5s"], [10.6, 19.9, 2, "65% H 1s"], [11.3, 17.9, 2, "57% H 1s"], [12.3, 22.5, 4, "86% Cl 3p"], [13.1, 25.1, 2, "82% Cl 3p"], [24.5, 16.1, 2, "90% Cl 3s"], [37.7, 41.0, 4, "98% Zr 4p"], [38.4, 40.6, 2, "98% Zr 4p"], [61.6, 27.9, 2, "98% Zr 4s", "DFT's"]], "BEB_cross_section_Å²": {"8 eV": 0.00674, "10 eV": 0.249, "12 eV": 0.774, "15 eV": 2.53, "20 eV": 5.04, "30 eV": 7.81, "50 eV": 9.57, "70 eV": 9.7, "100 eV": 9.14, "200 eV": 6.94, "500 eV": 3.95, "1000 eV": 2.36}, "its_peak": {"eV": 63, "Å²": 9.74}, "BEB_rate_coefficient_for_Maxwellian_electrons_m³_per_s": {"kT = 2 eV": 4.8e-16, "kT = 3 eV": 3.3e-15, "kT = 5 eV": 1.9e-14, "kT = 10 eV": 8.3e-14}, "agreement": "Its first level, at 7.94 eV, is 1% above ωB97M-V's vertical ionisation energy. Its peak is 10% above that on Hartree–Fock's levels, and its rate at kT = 3 eV is 18% above theirs."}, "in_ωB97M-V": {"dipole_moment_D": 0.65, "mean_polarisability_Å³": 10.3}, "atoms_in_ωB97X-D3(BJ)_Å": "Zr 0.000 0.000 0.000; H 0.394 -1.821 0.142; H -1.712 0.523 -0.536; Cl 1.570 1.604 0.650", "notes_on_the_results": {"doubts": ["ZrH2Cl keeps 1 imaginary mode, of up to 67i cm⁻¹, which pushing the atoms that way didn't remove."]}, "run_times": ["ωB97X-D3(BJ) relaxations of a neutral species, with its vibrations, and its single points in four functionals and with spin–orbit coupling, and its ions at that structure, its Hartree–Fock orbitals and its dipole in small fields, in PySCF (4 atoms): 292 s on 4 vCPUs (AMD EPYC).", "ωB97X-D3(BJ) single points of a neutral and its cation, with the neutral's Hartree–Fock orbitals and G0W0 levels, in PySCF (4 atoms): 22 s on 4 vCPUs (Intel Xeon)."]}